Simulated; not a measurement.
{"formula": "ScNbCo2Bi2", "space_group": "Pmn2_1", "property": "effective masses", "method": {"name": "r²SCAN without spin–orbit coupling or phonons, as the bare bands' conductivity masses, averaged over each edge's carriers at 300 K", "program": "The DFT code and BoltzTraP2 26.3.1", "known_error": "We have no test on the edges of a gap that may lie between d levels, whose masses depend strongly on the functional."}, "notes": ["A carrier's mass is the harmonic mean over directions.", "The distance to the next band is the least at one k-point, among the states within 0.1 eV of the edge.", "Spin–orbit coupling on its heavy atoms can change the masses markedly.", "Values are capped at 50 mₑ. A heavier mass is only rough, and the interpolation's noise can make it far too light.", "Coordinates of k are in the reciprocal axes of the conventional cell.", "The remaining notes are on the crystal's structure and ground state.", "r²SCAN puts the magnetic metals Cr, Fe and Co too low in energy beside many of their compounds, so one that has been made can seem unstable, most of all where that element is among its competing phases."], "caution": "The crystal's structure or ground state is in some doubt; see the notes after the results.", "values": {"electron_mass_mₑ": 1.5, "electron_masses_by_direction_mₑ": {"along c": 1.2, "along a": 1.7, "along b": 2.1}, "electron_density_of_states_mass_mₑ": 2.8, "effective_density_of_conduction_states_at_300_K_per_cm3": 1.2e+20, "conduction_bottom_at": "zone-boundary point k = (0.5, 0, 0)", "distance_to_the_next_conduction_band_eV": 0.0, "hole_mass_mₑ": 1.0, "hole_masses_by_direction_mₑ": {"along a": 0.5, "along c": 1.0, "along b": "over 50"}, "hole_density_of_states_mass_mₑ": 1.7, "effective_density_of_valence_states_at_300_K_per_cm3": 5.6e+19, "valence_top_at": "Γ", "distance_to_the_next_valence_band_eV": 0.13}, "structure": {"cell": {"a": 4.323, "b": 8.624, "c": 6.109}, "sites": [["Sc", "2a", 0, 0.1251, 0], ["Nb", "2a", 0, 0.6251, 0.0271], ["Co", "2a", 0, 0.3864, 0.2817], ["Co", "2a", 0, 0.8574, 0.2451], ["Bi", "2a", 0, 0.1213, 0.5], ["Bi", "2a", 0, 0.6283, 0.5297]], "relaxed_in": "r²SCAN", "starting_structure": "a calculated one from the Open Quantum Materials Database"}, "ground_state": {"method": "r²SCAN", "program": "dft", "energy_above_hull_meV_per_atom": 57, "magnetic_order": "none"}, "notes_on_the_results": {"notes": ["Two bands meet at the conduction bottom.", "Holes, whose edge lies at Γ: 0.50 mₑ along a, 1.04 along c and 60 along b, with a harmonic mean of 1.00. Their density-of-states mass, with all bands and valleys, is 1.71 mₑ. At the edge's own wavevector, the next band lies 0.22 eV lower. Among the states within 0.1 eV of the edge, that vertical distance falls to about 0.13 eV.", "The remaining notes are on the crystal's structure and ground state.", "Spin–orbit coupling narrows the gap in r²SCAN little, if at all. In our tests on such compounds of Pb, Bi or Po, that gap was typically 20 to 30% narrower than HSE06's, which may itself be too wide."]}, "run_times": {"this_property": ["r²SCAN single point with band energies (12 atoms, 108 k-points, bands at 54 k-points): 49 s on 4 vCPUs (AMD EPYC).", "r²SCAN single point with band energies, 5 runs (12 atoms, 108 k-points): from 16 s (bands at 71 k-points) to 44 s (bands at 320 k-points) on 16 vCPUs (AMD EPYC), summing to 2.7 min.", "BoltzTraP2, band interpolation and Boltzmann transport (12 atoms, 8 bands, 602 irreducible k-points): 29 s on 4 vCPUs (AMD EPYC).", "Together these used 48 vCPU-minutes."]}}